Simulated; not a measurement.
{"series": "Responses to fields and strains: GaN with n Gd on cation sites, in a cell of 48 formula units, as a film at +2% strain", "what_changes": "the number n", "about": "These values are gathered from the members' own records, and the series may have further members that aren't given here. A pair of members is compared in the methods that have both. The methods disagree on it if two put it in opposite orders, each by more than any stated margin, and it's otherwise too close to tell if one is within that margin. Signs are counted likewise. A percentage is null where the mean size is within the margin. Agreement between methods doesn't show that they're right.", "quantities": [{"quantity": "the wurtzite phase's static permittivity along c", "methods_and_checks": ["DFT, for one domain at 0 K, from structures that the learned potential PET-MAD proposed. Each functional has its own relaxations. Against measurements, the static permittivity of stress-free cells in r²SCAN+rVV10 had errors of +0 to +1% (2 values) in GaN."], "members": [{"member": "n = 0 (Ga48N48)", "r²SCAN+rVV10": 10.78, "r²SCAN": 10.85, "PBEsol": 11.48, "LDA": 10.97}, {"member": "n = 4 (Ga44Gd4N48)", "r²SCAN+rVV10": 12.07, "r²SCAN": 12.14, "PBEsol": 12.86, "LDA": 12.36}, {"member": "n = 8 (Ga40Gd8N48)", "r²SCAN+rVV10": 13.35, "r²SCAN": 13.44, "PBEsol": 14.23, "LDA": 13.73}, {"member": "n = 16 (Ga32Gd16N48)", "r²SCAN+rVV10": 16.38, "r²SCAN": 16.62, "PBEsol": 17.42, "LDA": 16.77}], "agreement": {"margin": 0.05, "all methods": {"on_each_member's_sign": {"agree": 4, "disagree": 0}, "on_each_pair's_order": {"agree": 6, "disagree": 0}}, "r²SCAN against r²SCAN+rVV10": {"on_each_member's_sign": {"agree": 4, "disagree": 0}, "on_each_pair's_order": {"agree": 6, "disagree": 0}, "mean_difference": 0.118, "mean_absolute_difference_as_percent_of_the_mean_size": 0.9, "mean_absolute_difference_in_changes_between_members_as_percent_of_their_mean_size": 2.9}, "PBEsol against r²SCAN+rVV10": {"on_each_member's_sign": {"agree": 4, "disagree": 0}, "on_each_pair's_order": {"agree": 6, "disagree": 0}, "mean_difference": 0.853, "mean_absolute_difference_as_percent_of_the_mean_size": 6.5, "mean_absolute_difference_in_changes_between_members_as_percent_of_their_mean_size": 6.1}, "LDA against r²SCAN+rVV10": {"on_each_member's_sign": {"agree": 4, "disagree": 0}, "on_each_pair's_order": {"agree": 6, "disagree": 0}, "mean_difference": 0.313, "mean_absolute_difference_as_percent_of_the_mean_size": 2.4, "mean_absolute_difference_in_changes_between_members_as_percent_of_their_mean_size": 3.8}}}, {"quantity": "the wurtzite phase's e33, in C/m²", "methods_and_checks": ["DFT, for one domain at 0 K, from structures that the learned potential PET-MAD proposed. Each functional has its own relaxations. This quantity wasn't checked against measurements in GaN."], "members": [{"member": "n = 0 (Ga48N48)", "r²SCAN+rVV10": 1.02, "r²SCAN": 0.96, "PBEsol": 0.97, "LDA": 1.03}, {"member": "n = 4 (Ga44Gd4N48)", "r²SCAN+rVV10": 1.34, "r²SCAN": 1.27, "PBEsol": 1.34, "LDA": 1.41}, {"member": "n = 8 (Ga40Gd8N48)", "r²SCAN+rVV10": 1.58, "r²SCAN": 1.51, "PBEsol": 1.61, "LDA": 1.69}, {"member": "n = 16 (Ga32Gd16N48)", "r²SCAN+rVV10": 1.91, "r²SCAN": 1.85, "PBEsol": 2.0, "LDA": 2.05}], "agreement": {"margin": 0.015, "all methods": {"on_each_member's_sign": {"agree": 4, "disagree": 0}, "on_each_pair's_order": {"agree": 6, "disagree": 0}}, "r²SCAN against r²SCAN+rVV10": {"on_each_member's_sign": {"agree": 4, "disagree": 0}, "on_each_pair's_order": {"agree": 6, "disagree": 0}, "mean_difference": -0.065, "mean_absolute_difference_as_percent_of_the_mean_size": 4.4, "mean_absolute_difference_in_changes_between_members_as_percent_of_their_mean_size": 1.4}, "PBEsol against r²SCAN+rVV10": {"on_each_member's_sign": {"agree": 4, "disagree": 0}, "on_each_pair's_order": {"agree": 6, "disagree": 0}, "mean_difference": 0.0175, "mean_absolute_difference_as_percent_of_the_mean_size": 2.9, "mean_absolute_difference_in_changes_between_members_as_percent_of_their_mean_size": 15.5}, "LDA against r²SCAN+rVV10": {"on_each_member's_sign": {"agree": 4, "disagree": 0}, "on_each_pair's_order": {"agree": 6, "disagree": 0}, "mean_difference": 0.0825, "mean_absolute_difference_as_percent_of_the_mean_size": 5.6, "mean_absolute_difference_in_changes_between_members_as_percent_of_their_mean_size": 14.8}}}, {"quantity": "the wurtzite phase's d33 with its plane clamped, in pm/V", "methods_and_checks": ["DFT, for one domain at 0 K, from structures that the learned potential PET-MAD proposed. Each functional has its own relaxations. This quantity wasn't checked against measurements in GaN."], "members": [{"member": "n = 0 (Ga48N48)", "r²SCAN+rVV10": 2.81, "r²SCAN": 2.67, "PBEsol": 2.85, "LDA": 2.82}, {"member": "n = 4 (Ga44Gd4N48)", "r²SCAN+rVV10": 4.36, "r²SCAN": 4.19, "PBEsol": 4.66, "LDA": 4.58}, {"member": "n = 8 (Ga40Gd8N48)", "r²SCAN+rVV10": 5.97, "r²SCAN": 5.77, "PBEsol": 6.56, "LDA": 6.42}, {"member": "n = 16 (Ga32Gd16N48)", "r²SCAN+rVV10": 9.04, "r²SCAN": 8.92, "PBEsol": 10.19, "LDA": 9.77}], "agreement": {"margin": 0.05, "all methods": {"on_each_member's_sign": {"agree": 4, "disagree": 0}, "on_each_pair's_order": {"agree": 6, "disagree": 0}}, "r²SCAN against r²SCAN+rVV10": {"on_each_member's_sign": {"agree": 4, "disagree": 0}, "on_each_pair's_order": {"agree": 6, "disagree": 0}, "mean_difference": -0.157, "mean_absolute_difference_as_percent_of_the_mean_size": 2.8, "mean_absolute_difference_in_changes_between_members_as_percent_of_their_mean_size": 1.3}, "PBEsol against r²SCAN+rVV10": {"on_each_member's_sign": {"agree": 4, "disagree": 0}, "on_each_pair's_order": {"agree": 6, "disagree": 0}, "mean_difference": 0.52, "mean_absolute_difference_as_percent_of_the_mean_size": 9.4, "mean_absolute_difference_in_changes_between_members_as_percent_of_their_mean_size": 17.8}, "LDA against r²SCAN+rVV10": {"on_each_member's_sign": {"agree": 4, "disagree": 0}, "on_each_pair's_order": {"agree": 6, "disagree": 0}, "mean_difference": 0.353, "mean_absolute_difference_as_percent_of_the_mean_size": 6.4, "mean_absolute_difference_in_changes_between_members_as_percent_of_their_mean_size": 11.8}}}, {"quantity": "the wurtzite phase's thickness coupling kt², in %", "methods_and_checks": ["DFT, for one domain at 0 K, from structures that the learned potential PET-MAD proposed. Each functional has its own relaxations. This quantity wasn't checked against measurements in GaN."], "members": [{"member": "n = 0 (Ga48N48)", "r²SCAN+rVV10": 2.9, "r²SCAN": 2.6, "PBEsol": 2.7, "LDA": 2.9}, {"member": "n = 4 (Ga44Gd4N48)", "r²SCAN+rVV10": 5.2, "r²SCAN": 4.7, "PBEsol": 5.2, "LDA": 5.6}, {"member": "n = 8 (Ga40Gd8N48)", "r²SCAN+rVV10": 7.4, "r²SCAN": 6.8, "PBEsol": 7.8, "LDA": 8.2}, {"member": "n = 16 (Ga32Gd16N48)", "r²SCAN+rVV10": 10.6, "r²SCAN": 10.1, "PBEsol": 11.7, "LDA": 11.9}], "agreement": {"margin": 0.15, "all methods": {"on_each_member's_sign": {"agree": 4, "disagree": 0}, "on_each_pair's_order": {"agree": 6, "disagree": 0}}, "r²SCAN against r²SCAN+rVV10": {"on_each_member's_sign": {"agree": 4, "disagree": 0}, "on_each_pair's_order": {"agree": 6, "disagree": 0}, "mean_difference": -0.475, "mean_absolute_difference_as_percent_of_the_mean_size": 7.3, "mean_absolute_difference_in_changes_between_members_as_percent_of_their_mean_size": 3.6}, "PBEsol against r²SCAN+rVV10": {"on_each_member's_sign": {"agree": 4, "disagree": 0}, "on_each_pair's_order": {"agree": 6, "disagree": 0}, "mean_difference": 0.325, "mean_absolute_difference_as_percent_of_the_mean_size": 6.5, "mean_absolute_difference_in_changes_between_members_as_percent_of_their_mean_size": 17.0}, "LDA against r²SCAN+rVV10": {"on_each_member's_sign": {"agree": 4, "disagree": 0}, "on_each_pair's_order": {"agree": 6, "disagree": 0}, "mean_difference": 0.625, "mean_absolute_difference_as_percent_of_the_mean_size": 9.6, "mean_absolute_difference_in_changes_between_members_as_percent_of_their_mean_size": 17.0}}}, {"quantity": "the wurtzite phase's C33, in GPa", "methods_and_checks": ["DFT, for one domain at 0 K, from structures that the learned potential PET-MAD proposed. Each functional has its own relaxations. Against measurements, the stiffness of stress-free cells in r²SCAN+rVV10 had errors of −2 to +5% (5 values) in GaN."], "members": [{"member": "n = 0 (Ga48N48)", "r²SCAN+rVV10": 362.0, "r²SCAN": 359.0, "PBEsol": 343.0, "LDA": 367.0}, {"member": "n = 4 (Ga44Gd4N48)", "r²SCAN+rVV10": 307.0, "r²SCAN": 304.0, "PBEsol": 287.0, "LDA": 307.0}, {"member": "n = 8 (Ga40Gd8N48)", "r²SCAN+rVV10": 264.0, "r²SCAN": 262.0, "PBEsol": 246.0, "LDA": 263.0}, {"member": "n = 16 (Ga32Gd16N48)", "r²SCAN+rVV10": 211.0, "r²SCAN": 208.0, "PBEsol": 196.0, "LDA": 210.0}], "agreement": {"margin": 1.5, "all methods": {"on_each_member's_sign": {"agree": 4, "disagree": 0}, "on_each_pair's_order": {"agree": 6, "disagree": 0}}, "r²SCAN against r²SCAN+rVV10": {"on_each_member's_sign": {"agree": 4, "disagree": 0}, "on_each_pair's_order": {"agree": 6, "disagree": 0}, "mean_difference": -2.75, "mean_absolute_difference_as_percent_of_the_mean_size": 1.0, "mean_absolute_difference_in_changes_between_members_as_percent_of_their_mean_size": 0.6}, "PBEsol against r²SCAN+rVV10": {"on_each_member's_sign": {"agree": 4, "disagree": 0}, "on_each_pair's_order": {"agree": 6, "disagree": 0}, "mean_difference": -18.0, "mean_absolute_difference_as_percent_of_the_mean_size": 6.3, "mean_absolute_difference_in_changes_between_members_as_percent_of_their_mean_size": 3.2}, "LDA against r²SCAN+rVV10": {"on_each_member's_sign": {"agree": 4, "disagree": 0}, "on_each_pair's_order": {"agree": 6, "disagree": 0}, "mean_difference": 0.75, "mean_absolute_difference_as_percent_of_the_mean_size": 0.6, "mean_absolute_difference_in_changes_between_members_as_percent_of_their_mean_size": 3.8}}}]}